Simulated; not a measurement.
{"formula": "Hg3CdF8", "space_group": "Pm-3m", "property": "refractive index and optical absorption", "method": {"name": "r²SCAN with spin–orbit coupling, by independent particles, with the shift that would give HSE06's gap without the coupling, and without excitons, local fields or phonons", "program": "dft", "known_error": "In our tests it missed 15 measured gaps of compounds of Tl, Pb or Bi by 0.4 eV on average, mostly too low, and eight refractive indices were 4% too high."}, "notes": ["Each transition is smeared by 0.1 eV, which limits how well an onset is placed.", "The onsets share the error of HSE06's gap. In our tests on 31 oxides and halides of Zn, Cd, Ga, In, Ge, Sn or Sb, HSE06's gap was nearly always narrower than the measured one, by 0.55 eV on average.", "The remaining notes are on the crystal's structure and ground state.", "The gap of a halide in r²SCAN is typically 25 to 35% too narrow, by our tests.", "With spin–orbit coupling a gap in r²SCAN is usually too narrow, so it needn't be nearer the real one than the gap without."], "values": {"refractive_index_at_long_wavelengths": 1.73, "electronic_permittivity": 2.99, "refractive_index_at_589_nm": 1.76, "abbe_number": 32, "onset_of_direct_absorption_at_1_per_μm_eV": 3.9, "onset_above_band_gap_eV": 0.97, "onset_of_direct_absorption_at_10_per_μm_eV": 4.88, "direct_absorption_at_589_nm_per_μm": 0, "efficiency_of_an_ideal_solar_cell_0.5_μm_thick_by_direct_absorption_percent": 0.9}, "structure": {"cell": {"a": 5.508}, "sites": [["Hg", "3c", 0, 0.5, 0.5], ["Cd", "1a", 0, 0, 0], ["F", "8g", 0.2459, 0.2459, 0.2459]], "relaxed_in": "r²SCAN", "starting_structure": "a calculated one from the Alexandria database"}, "ground_state": {"method": "r²SCAN", "program": "dft", "energy_above_hull_meV_per_atom": 2, "magnetic_order": "none"}, "notes_on_the_results": {"notes": ["Every transition is moved up by 1.39 eV, which without the coupling would make the least direct gap 3.30 eV, as in HSE06. The coupling narrows r²SCAN's least direct gap by 0.37 eV, to 1.54 eV, which the shift makes 2.93 eV. It narrows r²SCAN's band gap by 0.37 eV, and the same change turns the 3.30 eV in HSE06 into 2.93 eV.", "Direct absorption that is under 1 per μm, but can still matter in a thick piece, begins at the least direct gap of 2.93 eV.", "Up to 10 eV, the mean ε₂, smoothed by 0.1 eV, has peaks of 1.6 at 6.4 eV and 2.3 at 9.0 eV.", "Sunlight (AM1.5G) offers 2.2 mA/cm² above the band gap of 2.93 eV, of which a film 500 nm thick on a mirror, with no reflection at its front, absorbs 0.4. With only the radiative loss of a perfect absorber with that gap, a film's efficiency would be 0.9%.", "Without the coupling, by the same functional and shift, absorption would reach 1 per μm at 4.00 eV, which is 0.70 eV above its band gap of 3.30 eV; the index at 589 nm would be 1.75; the Abbe number would be 33.2; a film's efficiency would be 0.5%."]}, "run_times": {"this_property": ["r²SCAN single point, 2 runs (12 atoms): 5 s (54 k-points) and 8 s (256 k-points) on 4 vCPUs (Intel Xeon).", "HSE06 single point with band energies (12 atoms, 54 k-points, bands at 3 k-points): 13 s on 16 vCPUs (Intel Xeon).", "r²SCAN+SOC single point with band energies (12 atoms, 54 k-points, with a search for the band edges over many further k-points): 7 s on 16 vCPUs (Intel Xeon).", "r²SCAN+SOC single point with independent-particle optics (12 atoms, 5×5×5 k-mesh, 30×30×30 k-mesh for the optics, 210 bands): 9.7 min on 16 vCPUs (Intel Xeon).", "r²SCAN single point with independent-particle optics (12 atoms, 5×5×5 k-mesh, 30×30×30 k-mesh for the optics, 105 bands): 72 s on 16 vCPUs (Intel Xeon).", "r²SCAN single point with independent-particle optics (12 atoms, 5×5×5 k-mesh, 105 bands, k·p interpolation between the k-points): 34 s on 4 vCPUs (Intel Xeon).", "Together these used 3.0 vCPU-hours."]}}